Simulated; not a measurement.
{"formula": "RbNaHfBr6", "space_group": "P-31c", "property": "electric field gradients and quadrupole couplings", "method": {"name": "r²SCAN+rVV10", "program": "dft", "known_error": "In our tests on 74 crystals, 83 quadrupole couplings of various elements lay typically 10% from the measured ones, and within 25% four times in five, though small ones can be far off."}, "notes": ["The gradients are for atoms at rest. Vzz is the tensor's principal value of largest size. A coupling is the size of eQVzz/h, for the isotope's tabulated quadrupole moment Q (Stone, IAEA, INDC(NDS)-0833, 2021).", "Spin–orbit coupling is left out, which can move the gradients at and beside Hf. In our tests it moved some heavy elements' by next to nothing, and Bi's in Bi₂Se₃ by over half.", "The remaining notes are on the crystal's structure and ground state.", "The gap of a halide in r²SCAN+rVV10 is typically 25 to 35% too narrow, by our tests.", "With spin–orbit coupling a gap in r²SCAN+rVV10 is usually too narrow, so it needn't be nearer the real one than the gap without."], "structure": {"cell": {"a": 7.293, "c": 13.952}, "sites": [["Rb", "2b", 0, 0, 0], ["Na", "2c", "1/3", "2/3", 0.25], ["Hf", "2d", "2/3", "1/3", 0.25], ["Br", "12i", 0.0314, 0.3885, 0.6403]], "relaxed_in": "r²SCAN+rVV10", "starting_structure": "a calculated one from the Alexandria database"}, "values": {"sites": {"Rb": {"Vzz_1e21_V_per_m2": -0.59, "asymmetry": 0.0, "isotope": "87Rb", "quadrupole_coupling_size_MHz": 1.9, "highest_NQR_line_MHz": 0.948}, "Na": {"Vzz_1e21_V_per_m2": 0.17, "asymmetry": 0.0, "isotope": "23Na", "quadrupole_coupling_size_MHz": 0.427, "highest_NQR_line_MHz": 0.213}, "Hf": {"Vzz_1e21_V_per_m2": -1.82, "asymmetry": 0.0, "isotope": "177Hf", "quadrupole_coupling_size_MHz": 149, "highest_NQR_line_MHz": 31.8}, "Br": {"Vzz_1e21_V_per_m2": 15.8, "asymmetry": 0.12, "Vzz_axis": "towards a neighbouring Hf", "isotope": "79Br", "quadrupole_coupling_size_MHz": 118, "highest_NQR_line_MHz": 59.2}}}, "ground_state": {"method": "r²SCAN+rVV10", "program": "dft", "energy_above_hull_meV_per_atom": 45, "magnetic_order": "none"}, "notes_on_the_results": {"notes": ["Among the atoms of Br, Vzz lies along 6 different directions.", "By Löwdin's projections, Br's p orbital along the axis of Vzz holds 1.73 electrons, and the two across it 1.88 each on average. These counts move charge from anions to cations, so they compare only between sites with like neighbours, and to about 0.03 electron. In our tests an imbalance of under 0.2 electron followed the gradient poorly."]}, "run_times": {"this_property": ["r²SCAN+rVV10 single point with electric field gradients (18 atoms, 75 k-points): 17 s on 16 vCPUs (Intel Xeon).", "r²SCAN+rVV10 single point (18 atoms, 75 k-points): 16 s on 16 vCPUs (Intel Xeon).", "Together these used 8.8 vCPU-minutes."]}}